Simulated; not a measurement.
{"formula": "Ba5AuP", "space_group": "P2_1/m", "property": "Bader charges", "method": {"name": "r²SCAN+rVV10, with Bader's analysis of the density", "program": "our DFT code", "known_error": "In our tests on over 100 crystals, our DFT code's and VASP's mean charges of an element differed by 0.01 e in the median, and by about 0.3 e at most, in perchlorates, where our DFT code's match a calculation with all the electrons."}, "notes": ["Sites are numbered by element in the order of the structure's list, and are given only where an element's atoms differ by 0.05 e or more.", "A Bader charge is not an oxidation state: in a salt it's usually smaller, and in an alloy it also counts how the atoms share the space.", "Our own script averages the atoms' charges, and gives any maximum of the density on a bond between two like atoms of a non-metal or metalloid to those atoms.", "Electrons between the atoms, as in an electride, count as an atom's unless the density has a maximum there.", "The values leave out spin–orbit coupling.", "The remaining notes are on the crystal's structure and ground state.", "r²SCAN+rVV10 can give a metal moments that are too large, or that the real one lacks, and can choose the wrong order."], "values": {"mean_charges_e": {"Ba": 0.76, "Au": -1.87, "P": -1.91}, "charges_of_unlike_sites_e": {"Ba1": 1.05, "Ba2": 0.41, "Ba3": 0.76, "Ba4": 0.54, "Ba5": 1.02}, "mean_basin_volumes_Å3": {"Ba": 49.4, "Au": 52.2, "P": 43.2}}, "structure": {"cell": {"a": 8.385, "b": 4.458, "c": 18.32, "beta": 89.16}, "sites": [["Ba", "2e", 0.0398, 0.25, 0.2107], ["Ba", "2e", 0.1236, 0.25, 0.5887], ["Ba", "2e", 0.4074, 0.25, 0.8039], ["Ba", "2e", 0.6053, 0.25, 0.6002], ["Ba", "2e", 0.7822, 0.25, 0.9987], ["Au", "2e", 0.6621, 0.25, 0.3258], ["P", "2e", 0.0901, 0.25, 0.8946]], "relaxed_in": "r²SCAN+rVV10", "starting_structure": "a calculated one from the Alexandria database"}, "ground_state": {"method": "r²SCAN+rVV10", "program": "our DFT code", "energy_above_hull_meV_per_atom": 34, "magnetic_order": "ferrimagnetic"}, "run_times": {"this_property": ["Our DFT code, r²SCAN+rVV10 single point with Bader charges (14 atoms, 140 k-points, spin-polarised): 14 min on 16 vCPUs (AMD EPYC)."]}}